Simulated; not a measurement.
{"formula": "TlUGeO5", "space_group": "C2/c", "property": "magnetic ground state among collinear orders", "method": {"name": "r²SCAN+U (U = 1 eV on uranium)", "program": "dft", "known_error": "On oxides and halides of Ce and uranium we have tested it on only two measured magnets, which are too few to give its error."}, "notes": ["The moments are spins alone, and a site's is that within a sphere whose radius is about 0.4 of its atom's shortest bond.", "The values with spin–orbit coupling rest on a further run, with no atom moved and the spins started along c. All the others leave it out. A small change in an actinide's spin doesn't show that the coupling matters little.", "The moments on uranium are the spins alone, without the orbital moment, which opposes the spin and is usually as large or larger. The real moments on uranium, and their order, may be quite different, or they may vanish.", "In our tests on UO₂, CeO₂ and CeF₃, the gap in r²SCAN+U was about 1 to 3 eV too narrow (against the measured gaps in Chen and Kaltsoyannis, J. Phys. Chem. C 126, 11426, 2022; Lukens et al., Chemical Science, 2023; and Itoh et al., Journal of Luminescence, 2009).", "With spin–orbit coupling a gap in r²SCAN+U is usually too narrow, so it needn't be nearer the real one than the gap without."], "caution": "Some of these results are doubtful; see the notes after them.", "structure": {"cell": {"a": 7.443, "b": 9.814, "c": 8.027, "beta": 115.9}, "sites": [["Tl", "4e", 0, 0.3325, 0.25], ["U", "4a", 0, 0, 0], ["Ge", "4e", 0, 0.6887, 0.25], ["O", "4e", 0, 0.0605, 0.25], ["O", "8f", 0.0818, 0.2054, 0.6183], ["O", "8f", 0.1965, 0.419, 0.8933]], "relaxed_in": "r²SCAN+U (U = 1 eV on uranium)", "starting_structure": "a calculated one from the Alexandria database"}, "values": {"magnetic_order": "antiferromagnetic", "kind_of_order_is_decided_in_this_method": true, "net_moment_μB_per_formula_unit": 0.0, "site_moments_μB": {"U": [0.89, -0.89]}, "with_spin_orbit": {"sizes_of_spin_moments_μB": {"U": 0.83}}, "without_it_on_the_same_k_points": {"sizes_of_spin_moments_μB": {"U": 0.89}}, "list_of_orders": [{"order": "spins opposed in all of the U–U pairs at 4.01 Å and all at 6.16 Å", "energy_meV_per_magnetic_atom": -5.3}, {"order": "the ground state's order (spins opposed in all of the U–U pairs at 4.01 Å and none at 6.16 Å)", "energy_meV_per_magnetic_atom": -5.2}, {"order": "spins opposed in all of the U–U pairs at 4.01 Å and half at 6.16 Å", "energy_meV_per_magnetic_atom": -5.2}, {"order": "spins opposed in half of the U–U pairs at 4.01 Å and all at 6.16 Å", "energy_meV_per_magnetic_atom": -2.7}, {"order": "parallel spins", "energy_meV_per_magnetic_atom": 0}]}, "ground_state": {"method": "r²SCAN+U", "program": "dft", "energy_above_hull_meV_per_atom": 24}, "notes_on_the_results": {"notes": ["By their coarse meshes of k-points, the list's energies can be several meV off.", "Spins are opposed in all of the U–U pairs at 4.01 Å. The spins form alternating (001) layers, 3.6 Å apart. The pairs that O bridges at over 140° are U–O–U at 4.01 Å (147°), all opposed.", "This is the lowest state found from nine collinear starts. The list's distances and energies, per U, are from rougher runs with fewer k-points, on the structure relaxed from parallel spins. With the full k-points, and relaxed only where that promised a gain, this state lies 5.2 meV per U below parallel spins. Relaxing this order promised next to no gain, so its structure is the one to which the parallel start relaxed. The order that is lowest in the list has no final run to set against this one, so the pattern of the opposed spins is in doubt. The list leaves out further states, from −2.5 up.", "The electrons with a U may settle in several states, and this is the lowest that a search found in this cell."]}}